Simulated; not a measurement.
{"formula": "Mg3MnTa3N8", "space_group": "R-3m", "property": "magnetic ground state among collinear orders", "method": {"name": "r²SCAN", "program": "dft", "known_error": "On metals of V to Ni other than oxides and halides in our tests, it told rightly whether a magnet has a net moment or is an antiferromagnet in 82 of 96, made strong magnets' net moments 14% too large on average, and gave moments to 13 of 22 that have no magnetic order. Its competing phases and elements may have used any of our builds. Put on one zero, their energies agreed within 0.13 meV per atom in nine of ten, but about one magnetic run in fifty ended in another state."}, "notes": ["The moments are spins alone, and a site's is that within a sphere whose radius is about 0.4 of its atom's shortest bond.", "The values with spin–orbit coupling rest on a further run, with no atom moved and the spins started along c. All the others leave it out.", "Plain r²SCAN's moments in the antiferromagnetic metals that we tested were about right where the measured ones are large, but 1 to 2 μB too high where those are about 2 μB or less. Plain r²SCAN also gives moments, small or large, to many metals that have no magnetic order."], "caution": "Some of these results are doubtful; see the notes after them.", "values": {"magnetic_order": "antiferromagnetic", "kind_of_order_is_decided_in_this_method": true, "net_moment_μB_per_formula_unit": 0.0, "site_moments_μB": {"Mn": [2.57, -2.57]}, "with_spin_orbit": {"sizes_of_spin_moments_μB": {"Mn": 2.57}}, "without_it_on_the_same_k_points": {"sizes_of_spin_moments_μB": {"Mn": 2.57}}, "list_of_orders": [{"order": "the ground state's order (spins opposed in none of the Mn–Mn pairs at 6.05 Å and all at 6.16 Å)", "energy_meV_per_magnetic_atom": -7.7}, {"order": "parallel spins", "energy_meV_per_magnetic_atom": 0}, {"order": "spins opposed in 2/3 of the Mn–Mn pairs at 6.05 Å and 1/3 at 6.16 Å", "energy_meV_per_magnetic_atom": 0.2}, {"order": "spins opposed in 2/3 of the Mn–Mn pairs at 6.05 Å and 2/3 at 6.16 Å", "energy_meV_per_magnetic_atom": 2.1}]}, "structure": {"cell": {"a": 6.054, "c": 15.209}, "sites": [["Mg", "9d", 0.5, 0, 0.5], ["Mn", "3a", 0, 0, 0], ["Ta", "9e", 0.5, 0, 0], ["N", "6c", 0, 0, 0.253], ["N", "18h", 0.1613, 0.8387, 0.074]], "relaxed_in": "r²SCAN", "starting_structure": "a calculated one from the Alexandria database"}, "ground_state": {"method": "r²SCAN", "program": "dft", "energy_above_hull_meV_per_atom": 83}, "notes_on_the_results": {"notes": ["By their coarse meshes of k-points, the list's energies can be several meV off.", "Spins are parallel out to 6.05 Å, and opposed in all of the Mn–Mn pairs at 6.16 Å and in all at 8.64 Å. The spins form alternating (001) layers, 5.1 Å apart. With its spins parallel, the net moment is 2.78 μB per formula unit, which counts the spin outside the spheres too.", "This is the lowest state found from 11 collinear starts. The list's distances and energies, per Mn, are from rougher runs with fewer k-points, on the structure relaxed from parallel spins. With the full k-points, and relaxed only where that promised a gain, this state lies 6.6 meV per Mn below parallel spins. Relaxing this order promised next to no gain, so its structure is the one to which the parallel start relaxed. The list leaves out the state without moments, which lies at +1838.", "The ground state's Fermi level lies about 0.8 eV above a gap of about 0.7 eV, with 2 electrons between them for every 30 atoms.", "Without a U, r²SCAN may turn an insulating nitride with moments into a metal: in our tests HSE06 opened a gap of over 0.3 eV in 12 of 40 such metals."]}}